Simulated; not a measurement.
{"formula": "AgGaTeS", "space_group": "Cc", "property": "quasiparticle band gap", "method": {"name": "G₀W₀ from r²SCAN with the DFT code's correction for the incomplete basis, without phonons or spin–orbit coupling, but for the values that name the coupling", "program": "The DFT code, with the basis correction from", "known_error": "In our tests on 29 compounds of Ag, G₀W₀ from r²SCAN with the basis correction and the self-energy's diagonal alone missed 16 measured band gaps by 0.2 eV on average (by 7% in the median) and by 0.4 at worst, and was too wide in 4 and too narrow in 12. It lay from 0.27 eV below to 0.70 eV above the 13 measured optical gaps, which excitons can lower, and differed from them by 9% in the median. Spin–orbit coupling was included in those tests."}, "notes": ["For the gap with spin–orbit coupling, each band edge is moved as the coupling moves it in r²SCAN."], "structure": {"cell": {"a": 8.519, "b": 8.545, "c": 6.87, "beta": 125.84}, "sites": [["Ag", "4a", 0, 0.152, 0], ["Ga", "4a", 0.0377, 0.3894, 0.5004], ["Te", "4a", 0.1611, 0.1314, 0.7473], ["S", "4a", 0.1377, 0.3969, 0.253]], "relaxed_in": "r²SCAN+rVV10", "starting_structure": "a calculated one, made by putting other elements into a structure from the Materials Project or the Crystallography Open Database and relaxing it with the learned potential PET-OMat"}, "values": {"band_gap_eV": 1.84, "gap_type": "direct", "valence_top_at": "Γ", "conduction_bottom_at": "Γ", "least_direct_gap_eV": 1.84, "numerical_error_eV": 0.25, "quasiparticle_weight_at_valence_top": 0.77, "quasiparticle_weight_at_conduction_bottom": 0.79, "gap_between_the_same_states_in_r²SCAN_eV": 1.11, "gap_between_the_same_states_with_bare_exchange_eV": 7.2, "band_gap_with_spin_orbit_eV": 1.79, "least_direct_gap_with_spin_orbit_eV": 1.79}, "ground_state": {"method": "r²SCAN+rVV10", "program": "dft", "energy_above_hull_meV_per_atom": 27, "band_gap_eV": 1.09, "band_gap_with_spin_orbit_eV": 1.04, "magnetic_order": "none"}, "notes_on_the_results": {"notes": ["G₀W₀ starts from r²SCAN without rVV10, whose gap on this structure is 1.11 eV.", "On 64 k-points, with the screening and the empty bands cut off at 100 eV, G₀W₀'s gap is an unconverged 1.63 eV between the final edge states. Extrapolating the mesh, from 27 and 64 points, changes that by +0.03 eV. The DFT code's own correction for the incomplete basis, taken from two further runs on that finer mesh, one without it and one with it and with the program's own choice of bands and screening cutoff, changes it by +0.18 eV. The numerical error is about ±0.25 eV, mostly from the basis. The basis's share of that error isn't measured for this crystal, but is taken as 40% of the correction, and at least 0.25 eV.", "The compact d levels of Ag converge very slowly with the basis in GW, so where they form a band edge, the gap rests on the DFT code's correction for that basis, and may be off by a few tenths of an eV.", "As is usual, this G₀W₀ takes only the self-energy's diagonal, and linearises the quasiparticle equation. The weights Z are from the runs without the basis correction.", "The DFT code gives the quasiparticle levels and their correction for the basis, and our own scripts extrapolate them in k-points and interpolate them onto a denser mesh of k-points."]}, "run_times": {"this_property": ["G₀W₀@r²SCAN quasiparticle energies with their ground state (8 atoms, 3×3×3 k-mesh, 514 bands, 100 eV screening cutoff): 46 s on 4 vCPUs (AMD EPYC).", "G₀W₀@r²SCAN quasiparticle energies with their ground state (8 atoms, 4×4×4 k-mesh, 514 bands, 100 eV screening cutoff): 52 s on 16 vCPUs (AMD EPYC).", "r²SCAN+rVV10 single point with band energies, 2 runs (8 atoms, 48 k-points): 7 s (bands at 2 k-points) and 13 s (bands at 27 k-points) on 4 vCPUs (AMD EPYC).", "G₀W₀@r²SCAN quasiparticle energies without the basis correction, with their ground state (8 atoms, 4×4×4 k-mesh, 514 bands, 100 eV screening cutoff): 7.7 min on 4 vCPUs (Intel Xeon).", "G₀W₀@r²SCAN quasiparticle energies with the basis correction, with their ground state (8 atoms, 4×4×4 k-mesh, 320 bands, 100 eV screening cutoff): 7.0 min on 4 vCPUs (Intel Xeon).", "r²SCAN single point, 2 runs (8 atoms): 10 s (48 k-points) and 19 s (200 k-points) on 4 vCPUs (AMD EPYC).", "r²SCAN single point with band energies, 2 runs (8 atoms, 48 k-points): 12 s (bands at 5 k-points) and 28 s (bands at 116 k-points) on 4 vCPUs (AMD EPYC).", "r²SCAN+SOC single point with band energies (8 atoms, 48 k-points, with a search for the band edges over many further k-points): 14 s on 16 vCPUs (AMD EPYC).", "r²SCAN single point with band energies (8 atoms, 48 k-points, bands at 2 k-points): 10 s on 4 vCPUs (AMD EPYC).", "Together these used 86 vCPU-minutes."]}}